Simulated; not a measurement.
{"formula": "ZnSiAs2", "space_group": "I-42d", "property": "point defect", "of": {"defect": "Li on Zn's site"}, "method": {"name": "HSE06 supercell at one k-point, with the atoms held where r²SCAN left them after a search in PBEsol, and corrected for its size", "program": "VASP 6.6.1, with our DFT code for the band gap and the permittivities, and pydefect 0.10.1 for the correction", "known_error": "Only two deep acceptors' levels were checked, which were 0.06 and 0.13 eV deeper than measured."}, "notes": ["Charges from +1 to −1 were calculated, in a supercell of 48 atoms whose images lie 10.4 Å apart. There, at one mean-value k-point, away from Γ, VASP relaxed six defect structures with PBEsol, and then, with r²SCAN, the best at each charge that the defect held. A relaxation stops, often at its first step in the second functional, once it is predicted to gain under 4 meV more in the first or 8 meV in the second, and that gain is counted. One that runs out of steps may have up to 50 meV left. The size correction (after Kumagai and Oba) uses a static permittivity of 12.6.", "Only the nearest neighbours are listed, so longer bonds may be left out.", "A shallow level's depth isn't the hybrid's own, since the model takes its mass and permittivity from the study in r²SCAN.", "The remaining notes are on the crystal's structure and ground state.", "The gap in r²SCAN is typically 20 to 30% too narrow, by our tests."], "caution": "Some of these results are doubtful; see the notes after them.", "structure": {"cell": {"a": 5.606, "c": 10.926}, "sites": [["Zn", "4a", 0, 0, 0], ["Si", "4b", 0, 0, 0.5], ["As", "8d", 0.2628, 0.25, 0.125]], "relaxed_in": "r²SCAN", "starting_structure": "a calculated one from the Materials Project"}, "values": {"host_band_gap_eV": 1.77, "stable_charges": [0, -1], "transition_levels": [{"charges": "0/-1", "above_valence_band_eV": 0.03, "below_conduction_band_eV": 1.74, "kind": "shallow acceptor"}]}, "ground_state": {"method": "r²SCAN", "program": "our DFT code", "energy_above_hull_meV_per_atom": 0, "magnetic_order": "none"}, "notes_on_the_results": {"notes": ["VASP then ran HSE06 on two of the defect's structures and on the perfect cell, with the atoms held. Those are the states that were stable in r²SCAN or might become so, and the hybrid hasn't tested any other charge. The valence-band top is the perfect cell's highest level, moved by r²SCAN's step from its k-point to the true top, and the gap of 1.8 eV is HSE06's by our DFT code.", "As the Fermi level rises through the gap, the defect's charge goes from 0 to −1. (0/−1) is shallow: no deeper state of its hole was found, and a hydrogen-like model with a calculated band mass of 0.35 free-electron masses binds it by roughly 0.03 eV. No positive state was found to be stable in the gap.", "Counting from the valence-band top, the study from r²SCAN's energies, in the same gap, has (0/−1) shallow, about 0.03 eV from the valence-band top by a hydrogen-like model.", "At a charge of −1, it has 4 As at 2.44 Å, where Zn had 4 As at 2.45 Å.", "In HSE06 some of the charge is in a band at a charge of 0, so that state is left out.", "These further numbers aren't settled. A state at a charge of 0 isn't counted, since some of the charge is in a band. If it is counted, then by HSE06's own states, at 0 and −1, (0/−1) lies 0.03 eV above the valence-band top. The energy of so spread a hole depends on the cell. At its one k-point, the perfect crystal's highest filled level lies 0.29 eV below the valence-band top, and the hole gains up to 0.13 eV by exchange with itself."]}, "run_times": {"this_property": ["Our DFT code, r²SCAN single point (8 atoms, 75 k-points): 4 s on 4 vCPUs (AMD EPYC).", "Our DFT code, HSE06 single point with band energies (8 atoms, 5×5×5 k-mesh, bands at 3 k-points): 44 s on 16 vCPUs (AMD EPYC).", "Our DFT code, r²SCAN single point with band energies (8 atoms, 5×5×5 k-mesh, bands at 4 k-points): 4 s on 4 vCPUs (AMD EPYC).", "Our DFT code, r²SCAN DFPT Γ-point phonons, permittivity and Born charges with their ground state (8 atoms, 147 k-points, 9×9×9 k-mesh for the density and further k-points of its own for the field's response): 49 s on 16 vCPUs (AMD EPYC).", "pydefect, finite-size charge corrections, 6 runs: 1 to 2 s each on 4 vCPUs (AMD EPYC), summing to 10 s.", "Its runs, timed or not, include those on the perfect crystal, and the semilocal search for the defect's structures."]}}